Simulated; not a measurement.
{"formula": "LaTiNbGe2", "space_group": "I-4m2", "property": "orbital make-up of the electronic states", "method": {"name": "r²SCAN, with Löwdin's projections of the states", "program": "our DFT code", "known_error": "In our tests on 61 crystals, our DFT code and VASP agreed within 0.05 eV on a centre and 1 point on a share nine times in ten, but another choice of orbitals often changes a share by 10 to 60% of itself, and typically moves a centre by 0.1 eV, or by 0.3 for an early metal's d and 0.7 for a metal's p."}, "notes": ["Our DFT code projects the states on free atoms' orbitals, made orthogonal by Löwdin's method, and our own script averages over energy, so counts and shares are approximate.", "A shell's centre is the mean energy of the middle 80% of its filled states, over all its element's atoms, and its marks are the means around their 10% and 90% points. Its count includes its share of the bonds, so a formally empty shell has one too.", "Energies are from the Fermi level, and states are counted down to −12 eV, or −17 for La 5d, Ti 3d, Nb 4d, Ge 4s and Ge 4p. A shell may have gaps between its marks, so its centre is a mean and needn't be a level. Weight in a distant band can pull a mark far out, and the centre too.", "Densities of states are of both spins, and are converged to about 5%, except beside narrow peaks and in dips. Those at the Fermi level are averaged over about 0.1 eV, so beside a steep edge they take in its tail.", "The rest of the states lies in shells that aren't named, such as most elements' outer s, or in no orbital, as between the atoms. Most metals' empty p shells aren't projected on, so their neighbours' counts and shares take in part of that weight.", "The d shell of La is wide enough to take in part of the neighbours' states, so its weight in the filled states and at the Fermi level can be too high.", "The f shell of La is empty in the free atom, so its count is mixed in from other states, and its weight in the filled states and at the Fermi level depends much on the projection."], "caution": "The crystal's structure or ground state is in some doubt; see the notes after the results.", "structure": {"cell": {"a": 4.134, "c": 12.152}, "sites": [["La", "2a", 0, 0, 0], ["Ti", "2c", 0, 0.5, 0.25], ["Nb", "2d", 0, 0.5, 0.75], ["Ge", "4e", 0, 0, 0.3901]], "relaxed_in": "r²SCAN", "starting_structure": "a calculated one from the Alexandria database"}, "values": {"filled_shells": {"La 5d": {"electrons_per_atom": 2.1, "centre_eV": -2.32, "lower_mark_eV": -7.7, "upper_mark_eV": -0.5}, "La 4f": {"electrons_per_atom": 0.2, "centre_eV": -1.47, "lower_mark_eV": -4.8, "upper_mark_eV": -0.2}, "Ti 3d": {"electrons_per_atom": 2.8, "centre_eV": -1.26, "lower_mark_eV": -3.8, "upper_mark_eV": -0.3}, "Nb 4d": {"electrons_per_atom": 4.4, "centre_eV": -1.61, "lower_mark_eV": -4.6, "upper_mark_eV": -0.3}, "Ge 4s": {"electrons_per_atom": 1.3, "centre_eV": -8.63, "lower_mark_eV": -9.7, "upper_mark_eV": -6.3}, "Ge 4p": {"electrons_per_atom": 3.0, "centre_eV": -2.52, "lower_mark_eV": -5.0, "upper_mark_eV": -1.0}}, "states_at_the_fermi_level_per_eV_per_atom": 0.57, "mean_states_per_eV_per_atom_in_ranges_from_the_fermi_level": {"−1.5 to 0 eV": 0.88, "−0.3 to 0 eV": 0.62, "0 to 0.3 eV": 0.44, "0 to 1.5 eV": 0.55}, "shares_at_the_fermi_level_percent": {"Nb 4d": 39, "Ti 3d": 33, "La 5d": 12, "Ge 4p": 9, "La 4f": 2, "Ge 4s": 1, "the rest": 4}, "states_at_the_fermi_level_per_eV_per_atom_of_its_element": {"La 5d": 0.36, "La 4f": 0.06, "Ti 3d": 0.95, "Nb 4d": 1.1, "Ge 4s": 0.009, "Ge 4p": 0.12}}, "ground_state": {"method": "r²SCAN", "program": "our DFT code", "energy_above_hull_meV_per_atom": 69, "magnetic_order": "antiferromagnetic"}, "notes_on_the_results": {"notes": ["Within 1.5 eV of the Fermi level the density of states, per eV and atom and averaged over about 0.1 eV, is highest (1.19) at −0.45 eV. It stays above half of that from −2.43 to −0.18 eV, which reaches beyond those 1.5 eV. Within 1.5 eV of the Fermi level it is lowest (0.33) at +0.30 eV.", "The remaining notes are on the crystal's structure and ground state.", "Only some starts reach its moments, and DFT often gives such a metal moments that the real one lacks, so this one's may not be real.", "In its magnetic order, a distortion strains the crystal by up to 0.4%, which is averaged out in the structure that is given."]}, "run_times": {"this_property": ["Our DFT code, r²SCAN single point with density of states (10 atoms, 405 k-points, 2,601-point k-mesh for the density of states, spin-polarised): 3.0 min on 16 vCPUs (AMD EPYC)."]}}